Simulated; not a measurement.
{"material": "amorphous SiO₂/largely crystalline HfO₂ with an oxide layer of Ho, at 10.9×10¹⁴ cations/cm²", "family": "thinner and thicker dipole layers between amorphous silica and largely crystalline hafnia", "design": {"dopant": "Ho", "codopant": null, "share": 50, "cations": 12}, "added_cations_1e14_per_cm2": {"Ho": 10.88}, "method": "Learned potentials made this structure. NEP89 quenched the two films, and PET-MAD relaxed them, and then, with every mass set to 25 u, melted the middle of the stack at 5000 K, held it at 3200 K for 4.5 ps, cooled it to 1400 K in 9 ps and then to 100 K, and relaxed it. r²SCAN in our DFT code at 500 eV (PAW, Γ point, dipole correction) then relaxed it for up to 12 steps, towards 0.12 eV/Å. Atoms tagged 0 stayed where the potentials put them, and those tagged 2 moved as one body. The undoped stacks' and crystalline oxides' values were calculated beforehand in our DFT code, with the same PAW files. A threshold shift is the vacuum step of a blank, which is the same stack with a layer of HfO₂, less this stack's. The learned potential is poor for open 4f shells, so it melted Y in place of Ho, and only the DFT relaxation tells the two apart. There Ho is trivalent, with its 4f electrons held in the core, so their levels are left out of the gap. The blank's layer has as many cations as this one. What HSE06 adds to the blank is taken from a blank with eight. No cell was tested for whether bonds still join the silica to the hafnia.", "check_against_measurements": "At this dose the method failed its check. With La, Al and Y, mean shifts from the blank were 0.37 V off, where predicting no shift gives 0.29, though the three came out in the measured order. From the stack with no layer, which wasn't the check's zero, they were 0.20 V off. The measured values were interpolated or scaled from other doses, and the other elements and quantities are unchecked at this one. No measured shift was compared for Ho.", "limits": "There is no silicon channel, gate metal or fixed charge, and the layer was put at the interface by hand. The potentials have no explicit long-range electrostatics. PET-MAD's energies favour large dipoles more than r²SCAN's do, so it probably exaggerates differences between layers. The slab's free faces can set its gap. The melt's height is fixed by an assumed volume for each oxide, which the added thickness mostly repeats.", "note": "This is one small glass. Its step scatters from glass to glass by 0.6 to 1.2 V, depending on the layer, so only the mean of many is a prediction. A state's shares are as our DFT code divides it among the atoms, and another division would give other shares.", "caution": "Some of these results are doubtful; see the notes after them.", "zero_of_the_shifts": "The blank only adds HfO₂ to HfO₂, which should shift nothing, yet its vacuum step lies 0.41 ± 0.05 V from that of the stack with no layer, for an unknown cause. So the zero of these shifts is unsure by about that much, and those from the blank were mostly more negative than the measured ones.", "threshold_shift_of_all_cells_V": {"mean": -0.715, "standard_error": 0.075, "cells": 128, "mean_from_the_stack_with_no_layer": -0.305}, "r2SCAN": {"vacuum_step_hafnia_less_silica_eV": -2.003, "slab_gap_eV": 4.226, "highest_filled_state_shares": {"O": 0.95, "Si": 0.02, "Hf": 0.0, "Ho": 0.03}, "lowest_empty_state_shares": {"O": 0.42, "Si": 0.0, "Hf": 0.54, "Ho": 0.04}, "threshold_shift_V": 0.113, "largest_force_left_eV_per_angstrom": 0.11, "dopants": {"Ho": {"effective_coordination_number": 5.51, "oxygen_bond_angstrom": 2.275, "share_of_its_oxygens_on_Si": 0.45, "share_of_its_oxygens_on_Hf": 0.55}}, "Si_O_Si_bridges": 38, "oxygens_on_one_Si": 20, "O_O_bonds": 0}, "structure_from_the_learned_potentials": {"cell_angstrom": [10.5, 10.5, 30.0], "elements": "O Si O O O O O O Si Si O O O Si O O O Si O O Si O O O Si Si O Si Si Si Si O O O O O O Si Si O Si O Si O O O O O Si Si O O O Si O O O Si O O Si O Si O O Si Si O O O O O Hf O O O Hf O O O O O O O O O Hf O Hf O O O O O O O Hf O O O O O Hf O Hf O O O Hf O Hf Hf Hf O O O Hf O Hf Hf O O O Hf Hf O Hf O Hf O O Hf O O O Hf O Hf Hf Hf O Hf O O Ho O O Ho Ho Ho O Ho Ho Ho O O O O O Ho O O O O O Ho Ho O O Ho O O Ho O", "tags": "110000110001111101010001101100011000100010010101110001001001010101101000212111222211222212122122111221111212222212121111211221222122111112122111111111111111111111111111111111", "positions_angstrom": [[4.98, 9.43, 13.694], [0.826, 1.091, 9.128], [7.84, 9.416, 5.472], [8.157, 5.403, 7.261], [1.144, 0.239, 5.718], [3.814, 4.537, 5.459], [6.87, 7.522, 13.455], [6.783, 0.845, 9.509], [5.002, 1.686, 5.994], [2.759, 5.348, 6.421], [5.724, 2.92, 5.248], [1.846, 3.93, 11.509], [7.363, 8.723, 9.799], [5.022, 2.762, 11.804], [0.251, 2.334, 10.051], [7.938, 5.768, 12.037], [7.448, 3.324, 8.769], [9.324, 5.234, 11.273], [1.737, 1.59, 7.84], [4.974, 9.433, 10.214], [8.158, 5.497, 5.633], [0.932, 2.723, 5.52], [3.029, 6.828, 5.84], [9.101, 5.049, 9.691], [0.307, 7.947, 11.289], [9.995, 9.21, 8.524], [10.077, 8.454, 9.951], [5.228, 7.863, 13.645], [6.322, 9.556, 6.038], [4.019, 7.942, 6.456], [8.679, 4.283, 8.311], [5.216, 5.788, 9.829], [0.63, 0.803, 15.427], [1.177, 5.092, 6.32], [6.14, 9.698, 7.655], [0.122, 8.522, 5.475], [4.55, 7.304, 12.289], [4.744, 5.787, 8.318], [5.435, 4.437, 5.702], [9.903, 0.354, 8.573], [7.752, 6.121, 13.697], [5.652, 0.36, 5.377], [0.051, 3.935, 6.098], [4.301, 4.121, 12.39], [9.838, 3.474, 7.493], [5.254, 2.798, 10.173], [8.956, 8.503, 7.511], [1.751, 0.238, 10.138], [0.598, 2.948, 11.492], [6.214, 2.253, 8.951], [4.578, 7.365, 7.892], [5.369, 8.294, 5.624], [9.338, 4.465, 5.144], [8.18, 0.594, 15.891], [8.583, 6.984, 5.233], [2.973, 9.179, 6.365], [9.722, 3.818, 11.994], [1.333, 9.26, 6.322], [5.412, 1.902, 7.539], [4.722, 6.915, 14.89], [9.041, 8.372, 5.889], [2.007, 9.746, 13.833], [1.845, 1.586, 6.221], [8.623, 9.853, 16.827], [5.596, 4.886, 7.265], [5.315, 5.441, 15.369], [6.292, 9.807, 9.279], [3.397, 1.702, 5.811], [1.929, 7.973, 11.326], [3.217, 5.222, 8.004], [0.969, 8.95, 7.879], [6.674, 5.241, 5.004], [6.502, 7.785, 24.57], [7.66, 4.494, 19.667], [10.459, 6.046, 24.943], [1.075, 5.324, 20.181], [2.531, 10.412, 15.662], [9.353, 2.254, 21.302], [2.4, 9.542, 24.99], [5.205, 9.534, 24.94], [2.719, 4.287, 23.166], [10.5, 4.298, 22.98], [3.628, 9.458, 21.319], [6.638, 2.655, 21.065], [2.401, 6.037, 24.984], [7.975, 0.788, 23.179], [6.501, 0.785, 24.566], [7.647, 9.539, 24.996], [3.688, 4.278, 17.408], [0.006, 0.789, 22.983], [6.561, 0.548, 16.029], [10.451, 2.55, 24.934], [2.725, 0.787, 23.175], [3.659, 6.251, 21.343], [5.256, 7.779, 22.981], [7.978, 7.792, 23.185], [0.026, 9.62, 14.245], [2.63, 5.892, 17.107], [9.674, 0.904, 19.025], [5.248, 4.284, 22.974], [2.395, 2.541, 24.985], [2.32, 3.064, 18.115], [5.514, 0.936, 20.818], [9.056, 9.55, 21.431], [3.993, 7.438, 17.467], [0.008, 7.803, 22.99], [1.712, 1.255, 20.322], [7.972, 4.293, 23.173], [3.839, 6.036, 23.457], [7.642, 2.539, 24.985], [9.09, 6.042, 23.469], [1.251, 4.291, 24.563], [9.715, 5.384, 19.363], [5.254, 0.781, 22.978], [3.025, 7.976, 19.222], [5.204, 6.03, 24.935], [2.643, 10.157, 19.444], [0.815, 9.169, 20.064], [7.898, 7.988, 20.831], [4.774, 7.859, 20.638], [5.2, 2.537, 24.932], [6.97, 1.015, 19.28], [1.677, 10.435, 17.658], [1.257, 7.792, 24.573], [1.252, 0.791, 24.568], [3.55, 1.493, 15.164], [3.841, 9.538, 23.462], [7.647, 6.035, 24.994], [9.085, 2.542, 23.46], [6.373, 6.508, 20.913], [10.457, 9.55, 24.954], [3.836, 2.538, 23.455], [4.065, 2.477, 21.327], [8.732, 0.369, 14.344], [6.278, 9.354, 20.826], [8.279, 2.498, 19.677], [0.393, 8.333, 15.693], [6.497, 4.286, 24.562], [10.39, 0.487, 20.826], [9.094, 9.542, 23.474], [2.726, 7.79, 23.178], [5.871, 4.505, 20.771], [4.47, 0.38, 19.161], [9.271, 6.468, 21.101], [5.468, 0.985, 14.127], [4.321, 4.135, 15.393], [2.056, 5.47, 13.881], [0.635, 5.92, 15.537], [10.209, 8.768, 17.87], [2.668, 3.251, 13.765], [6.681, 5.174, 14.531], [1.487, 7.26, 21.093], [3.176, 9.928, 11.477], [6.287, 7.305, 10.864], [3.83, 9.094, 16.506], [0.018, 6.31, 11.46], [5.324, 5.738, 16.982], [0.647, 3.634, 15.512], [10.138, 8.678, 12.563], [9.736, 2.572, 14.304], [9.878, 3.512, 18.728], [9.162, 5.994, 14.409], [0.778, 2.017, 12.827], [5.489, 7.934, 18.668], [3.962, 1.538, 12.298], [2.393, 3.465, 20.321], [2.783, 5.875, 11.906], [8.301, 8.366, 18.979], [10.181, 6.504, 17.818], [0.406, 2.041, 17.396], [6.321, 2.379, 12.718], [4.448, 4.362, 19.303], [6.658, 9.757, 18.135], [8.804, 2.041, 16.308]]}, "structure_after_r2SCAN": {"cell_angstrom": [10.5, 10.5, 30.0], "elements": "O Si O O O O O O Si Si O O O Si O O O Si O O Si O O O Si Si O Si Si Si Si O O O O O O Si Si O Si O Si O O O O O Si Si O O O Si O O O Si O O Si O Si O O Si Si O O O O O Hf O O O Hf O O O O O O O O O Hf O Hf O O O O O O O Hf O O O O O Hf O Hf O O O Hf O Hf Hf Hf O O O Hf O Hf Hf O O O Hf Hf O Hf O Hf O O Hf O O O Hf O Hf Hf Hf O Hf O O Ho O O Ho Ho Ho O Ho Ho Ho O O O O O Ho O O O O O Ho Ho O O Ho O O Ho O", "tags": "110000110001111101010001101100011000100010010101110001001001010101101000212111222211222212122122111221111212222212121111211221222122111112122111111111111111111111111111111111", "positions_angstrom": [[5.007, 9.595, 13.48], [0.8, 1.118, 9.096], [7.84, 9.416, 5.472], [8.157, 5.403, 7.261], [1.144, 0.239, 5.718], [3.814, 4.537, 5.459], [6.972, 7.74, 13.268], [6.77, 0.889, 9.527], [5.002, 1.686, 5.994], [2.759, 5.348, 6.421], [5.724, 2.92, 5.248], [1.918, 4.038, 11.27], [7.446, 8.798, 9.754], [5.044, 2.906, 11.631], [0.217, 2.418, 9.919], [8.08, 5.975, 11.871], [7.448, 3.324, 8.769], [9.44, 5.349, 11.164], [1.737, 1.59, 7.84], [5.039, 9.413, 10.185], [8.158, 5.497, 5.633], [0.932, 2.723, 5.52], [3.029, 6.828, 5.84], [9.158, 5.109, 9.614], [0.427, 7.975, 11.186], [9.995, 9.21, 8.524], [10.085, 8.423, 9.909], [5.319, 8.037, 13.453], [6.322, 9.556, 6.038], [4.019, 7.942, 6.456], [8.679, 4.283, 8.311], [5.192, 5.834, 9.835], [0.738, 0.988, 15.061], [1.177, 5.092, 6.32], [6.14, 9.698, 7.655], [0.122, 8.522, 5.475], [4.637, 7.384, 12.16], [4.744, 5.787, 8.318], [5.435, 4.437, 5.702], [9.903, 0.354, 8.573], [7.911, 6.37, 13.5], [5.652, 0.36, 5.377], [0.051, 3.935, 6.098], [4.344, 4.268, 12.189], [9.838, 3.474, 7.493], [5.197, 2.903, 10.01], [8.956, 8.503, 7.511], [1.705, 0.3, 10.134], [0.677, 3.06, 11.304], [6.214, 2.273, 8.911], [4.578, 7.365, 7.892], [5.369, 8.294, 5.624], [9.338, 4.465, 5.144], [8.321, 0.772, 15.494], [8.583, 6.984, 5.233], [2.973, 9.179, 6.365], [9.81, 3.933, 11.891], [1.333, 9.26, 6.322], [5.412, 1.902, 7.539], [4.897, 7.072, 14.728], [9.041, 8.372, 5.889], [2.058, 9.945, 13.428], [1.845, 1.586, 6.221], [8.836, 9.948, 16.268], [5.596, 4.886, 7.265], [5.488, 5.524, 15.044], [6.334, 9.846, 9.263], [3.397, 1.702, 5.811], [2.037, 8.059, 11.162], [3.217, 5.222, 8.004], [0.969, 8.95, 7.879], [6.674, 5.241, 5.004], [6.754, 7.921, 23.978], [7.881, 4.631, 19.094], [10.71, 6.183, 24.352], [1.306, 5.457, 19.697], [2.641, 10.521, 15.272], [9.57, 2.393, 20.715], [2.652, 9.679, 24.399], [5.456, 9.67, 24.348], [2.97, 4.424, 22.575], [10.751, 4.434, 22.388], [3.889, 9.615, 20.751], [6.87, 2.79, 20.483], [2.652, 6.173, 24.393], [8.226, 0.924, 22.587], [6.752, 0.922, 23.975], [7.898, 9.675, 24.405], [3.853, 4.348, 16.98], [0.257, 0.926, 22.391], [6.711, 0.682, 15.684], [10.702, 2.686, 24.342], [2.976, 0.924, 22.584], [3.883, 6.389, 20.775], [5.507, 7.916, 22.39], [8.229, 7.929, 22.594], [0.086, 9.808, 13.971], [2.807, 5.977, 16.674], [9.897, 1.001, 18.466], [5.5, 4.42, 22.382], [2.646, 2.678, 24.394], [2.489, 3.17, 17.717], [5.75, 1.076, 20.238], [9.28, 9.688, 20.848], [4.17, 7.519, 16.959], [0.259, 7.94, 22.399], [1.945, 1.388, 19.807], [8.223, 4.43, 22.582], [4.09, 6.173, 22.865], [7.893, 2.675, 24.393], [9.341, 6.179, 22.878], [1.502, 4.427, 23.972], [9.96, 5.52, 18.863], [5.505, 0.917, 22.387], [3.226, 8.095, 18.731], [5.455, 6.166, 24.344], [2.882, 10.299, 18.928], [1.057, 9.311, 19.55], [8.124, 8.119, 20.278], [5.01, 7.982, 20.067], [5.451, 2.674, 24.341], [7.213, 1.126, 18.733], [1.835, 10.613, 17.216], [1.508, 7.929, 23.982], [1.503, 0.928, 23.976], [3.637, 1.65, 14.912], [4.092, 9.674, 22.87], [7.898, 6.172, 24.403], [9.336, 2.679, 22.868], [6.594, 6.645, 20.336], [10.708, 9.687, 24.362], [4.087, 2.674, 22.864], [4.293, 2.571, 20.764], [8.84, 0.642, 13.932], [6.506, 9.477, 20.212], [8.496, 2.634, 19.081], [0.701, 8.551, 15.375], [6.748, 4.423, 23.97], [10.619, 0.628, 20.266], [9.345, 9.679, 22.882], [2.977, 7.926, 22.587], [6.119, 4.641, 20.207], [4.706, 0.508, 18.588], [9.454, 6.573, 20.575], [5.527, 1.16, 13.881], [4.487, 4.238, 14.981], [2.235, 5.64, 13.586], [0.846, 6.106, 15.203], [10.42, 8.972, 17.445], [2.718, 3.406, 13.512], [6.852, 5.334, 14.216], [1.782, 7.398, 20.503], [3.209, 10.022, 11.373], [6.348, 7.366, 10.751], [3.924, 9.222, 16.11], [0.197, 6.337, 11.329], [5.523, 5.735, 16.655], [0.828, 3.809, 15.146], [10.205, 8.662, 12.444], [9.854, 2.748, 14.012], [10.119, 3.664, 18.215], [9.306, 6.283, 14.226], [0.896, 2.137, 12.619], [5.692, 8.039, 18.103], [4.002, 1.684, 12.136], [2.595, 3.597, 19.852], [2.93, 5.96, 11.606], [8.499, 8.493, 18.429], [10.466, 6.708, 17.396], [0.641, 2.181, 16.96], [6.367, 2.545, 12.505], [4.611, 4.452, 18.854], [6.863, 9.85, 17.644], [8.926, 2.201, 15.993]]}, "notes_on_the_results": {"known_limit": "Where our DFT code holds a lanthanide's 4f shell in the core, it uses pslibrary's PAW files with an added f projector. That projector was set by agreement with VASP, so a repeat in VASP isn't wholly independent. "}, "run_times": ["melt and quench of 2 cells with the learned potential PET-MAD, 64 runs (174 atoms): 2,765 to 5,926 s each on 4 vCPUs (AMD EPYC, Intel Xeon).", "r²SCAN relaxation in our DFT code, 128 runs (174 atoms): 174 to 1,104 s each on 16 vCPUs (AMD EPYC, Intel Xeon).", "HSE06 single point in our DFT code, 4 runs (174 atoms): 585 to 1,023 s each on 16 vCPUs (AMD EPYC, Intel Xeon)."]}